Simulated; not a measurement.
{"formula": "Y4CuAg2Zn", "space_group": "R-3m", "property": "orbital make-up of the electronic states", "method": {"name": "r²SCAN, with Löwdin's projections of the states", "program": "our DFT code", "known_error": "In our tests on 61 crystals, our DFT code and VASP agreed within 0.05 eV on a centre and 1 point on a share nine times in ten, but another choice of orbitals often changes a share by 10 to 60% of itself, and typically moves a centre by 0.1 eV, or by 0.3 for an early metal's d and 0.7 for a metal's p."}, "notes": ["Our DFT code projects the states on free atoms' orbitals, made orthogonal by Löwdin's method, and our own script averages over energy, so counts and shares are approximate.", "A shell's centre is the mean energy of the middle 80% of its filled states, over all its element's atoms, and its marks are the means around their 10% and 90% points. Its count includes its share of the bonds, so a formally empty shell has one too.", "In our tests against measurement (in arXiv:1505.05245 and arXiv:2007.11150), r²SCAN put the d states of Zn and Cd 1.6 to 3.2 eV too high.", "Energies are from the Fermi level, and states are counted down to −12 eV, or −17 for Y 4d and Zn 3d. A shell may have gaps between its marks, so its centre is a mean and needn't be a level. Weight in a distant band can pull a mark far out, and the centre too.", "Densities of states are of both spins, and are converged to about 5%, except beside narrow peaks and in dips. Those at the Fermi level are averaged over about 0.1 eV, so beside a steep edge they take in its tail.", "The rest of the states lies in shells that aren't named, such as most elements' outer s, or in no orbital, as between the atoms. Most metals' empty p shells aren't projected on, so their neighbours' counts and shares take in part of that weight.", "The d shell of Y is wide enough to take in part of the neighbours' states, so its weight in the filled states and at the Fermi level can be too high."], "structure": {"cell": {"a": 5.055, "c": 24.744}, "sites": [["Y", "6c", 0, 0, 0.1227], ["Y", "6c", 0, 0, 0.3729], ["Cu", "3a", 0, 0, 0], ["Ag", "6c", 0, 0, 0.2473], ["Zn", "3b", 0, 0, 0.5]], "relaxed_in": "r²SCAN", "starting_structure": "a calculated one from the Alexandria database"}, "values": {"filled_shells": {"Y 4d": {"electrons_per_atom": 2.3, "centre_eV": -1.88, "lower_mark_eV": -4.8, "upper_mark_eV": -0.3}, "Cu 3d": {"electrons_per_atom": 9.7, "centre_eV": -3.08, "lower_mark_eV": -3.4, "upper_mark_eV": -2.7}, "Ag 4d": {"electrons_per_atom": 9.7, "centre_eV": -5.36, "lower_mark_eV": -5.5, "upper_mark_eV": -5.0}, "Zn 3d": {"electrons_per_atom": 9.9, "centre_eV": -7.2, "lower_mark_eV": -7.2, "upper_mark_eV": -7.2}}, "states_at_the_fermi_level_per_eV_per_atom": 0.58, "mean_states_per_eV_per_atom_in_ranges_from_the_fermi_level": {"−1.5 to 0 eV": 0.62, "−0.3 to 0 eV": 0.53, "0 to 0.3 eV": 0.7, "0 to 1.5 eV": 0.78}, "shares_at_the_fermi_level_percent": {"Y 4d": 67, "Ag 4d": 3, "Cu 3d": 2, "the rest": 28}, "states_at_the_fermi_level_per_eV_per_atom_of_its_element": {"Y 4d": 0.78, "Cu 3d": 0.074, "Ag 4d": 0.06, "Zn 3d": 0.01}}, "ground_state": {"method": "r²SCAN", "program": "our DFT code", "energy_above_hull_meV_per_atom": 20, "magnetic_order": "none"}, "notes_on_the_results": {"notes": ["Within 1.5 eV of the Fermi level the density of states, per eV and atom and averaged over about 0.1 eV, is highest (1.78) at +0.55 eV. It stays above half of that from +0.33 to +0.72 eV. Within 1.5 eV of the Fermi level it is lowest (0.12) at +1.00 eV."]}, "run_times": {"this_property": ["Our DFT code, r²SCAN single point with density of states (8 atoms, 8×8×8 k-mesh, 15×15×15 k-mesh for the density of states): 32 s on 16 vCPUs (AMD EPYC)."]}}